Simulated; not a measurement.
{"formula": "Cd0.371Mg0.629Te", "space_group": "F-43m", "property": "random alloy", "of": {"alloy": "Cd1-xMgxTe", "x": 0.629}, "method": {"name": "r²SCAN+rVV10 on a special quasirandom cell of 70 atoms, at 0 K and without the entropy of mixing; the gap is HSE06's without spin–orbit coupling, self-consistent on one k-point, plus what a dense mesh adds in the end members, and with degenerate band edges averaged", "program": "The DFT code, and icet 4.0 for the arrangement", "known_error": "In our tests on 14 alloys of tetrahedral semiconductors, the gap (with spin–orbit coupling, where that was calculated) was on average 0.2 eV narrower than the measured one (mostly at low temperature); outside the nitrides the bowing was on average 0.1 eV off, and usually too small; and six alloys' interaction parameters lay on average 0.03 eV from those fitted to phase diagrams, usually above."}, "notes": ["The gap with spin–orbit coupling is HSE06's, less the 0.26 eV that the coupling takes from the end members' gaps in r²SCAN+rVV10, in proportion.", "The distances are means over each shared site's 4 nearest atoms.", "The formation energy is relative to hcp Mg, hcp Cd and trigonal Te."], "structure": {"cell": {"a": 6.468}, "sites": [[{"Cd": 0.371, "Mg": 0.629}, "4a", 0, 0, 0], ["Te", "4c", 0.25, 0.25, 0.25]], "relaxed_in": "r²SCAN+rVV10", "starting_structure": "one between the relaxed CdTe and MgTe, both begun in the structure of CdTe, which is a measured one from the Crystallography Open Database"}, "values": {"band_gap_eV": 2.6, "band_gap_with_spin_orbit_eV": 2.34, "gap_type": "direct", "valence_top_at": "Γ", "conduction_bottom_at": "Γ", "bowing_at_this_x_eV": 0.34, "end_members_gaps_in_this_structure_eV": {"CdTe": 1.57, "MgTe": 3.33}, "mixing_energy_meV_per_atom": 2.0, "interaction_parameter_eV_per_shared_site": 0.017, "formation_energy_eV_per_atom": -0.837, "density_g_per_cm3": 4.53, "volume_Å3_per_atom": 33.82, "volume_above_vegards_law_percent": -0.1, "mean_nearest_neighbour_distances_Å": {"Cd–Te": 2.83, "Mg–Te": 2.79}}, "ground_state": {"method": "r²SCAN+rVV10", "program": "dft", "energy_above_hull_meV_per_atom": 2}, "notes_on_the_results": {"notes": ["The structure is the supercell's average, in CdTe's symmetry, and the atoms lie up to 0.05 Å from its sites. A learned potential took the relaxation's first steps, and DFT finished it."]}, "run_times": {"this_property": ["r²SCAN+rVV10 single point, 7 runs (2 atoms): from 3 s (5×5×5 k-mesh) to 12 s (280 k-points) on 4 vCPUs, summing to 43 s.", "r²SCAN+rVV10 relaxation, 2 runs (2 atoms, 5×5×5 k-mesh): 5 s (5 steps) and 6 s (4 steps) on 4 vCPUs.", "r²SCAN+rVV10 relaxation (70 atoms, 2×2×2 k-mesh, 4 steps): 1.9 min on 16 vCPUs (AMD EPYC).", "r²SCAN+rVV10 single point with band energies, 6 runs (2 atoms): from 2 s (5×5×5 k-mesh, bands at 2 k-points) to 7 s (35 k-points, bands at 2 k-points) on 4 vCPUs, summing to 29 s.", "r²SCAN+rVV10 single point with band energies (70 atoms, 1 k-point, bands at 1 k-point): 25 s on 16 vCPUs (AMD EPYC).", "r²SCAN+rVV10+SOC single point with band energies, 4 runs (2 atoms): from 4 s (5×5×5 k-mesh, with a search for the band edges over many further k-points) to 10 s (35 k-points, bands at 2 k-points) on 4 vCPUs, summing to 29 s.", "The learned potential PET-MAD, first guess at the structure, which DFT may not use (2 atoms): 10 s on 4 vCPUs (AMD EPYC).", "The learned potential PET-MAD, relaxations of the shaken end members, with the choice of their supercell (70 atoms): 47 s on 4 vCPUs (AMD EPYC).", "HSE06 single point with band energies, 4 runs (2 atoms, bands at 2 k-points): from 7 s (4×4×4 k-mesh) to 13 s (6×6×6 k-mesh) on 16 vCPUs (AMD EPYC), summing to 39 s.", "icet and the learned potential PET-MAD, search for a special quasirandom structure, and its relaxation to start DFT from (70 atoms): 31 s on 4 vCPUs (AMD EPYC).", "HSE06 single point with unfolded bands (70 atoms, 1 k-point, bands at 1 k-point): 11 min on 32 vCPUs (AMD EPYC).", "Together these used 6.8 vCPU-hours.", "Of these, the runs added for a random alloy's supercell (methods run: r²SCAN+rVV10, a learned potential, HSE06, r²SCAN+rVV10+SOC) used 6.8 vCPU-hours.", "A calculation may also rest on runs that weren't added for it.", "Its runs, timed or not, include those on its pure end members."]}}